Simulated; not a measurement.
{"formula": "Ag2CdGeS4", "space_group": "Pmn2_1", "property": "barrier to an ion's migration", "of": {"ion": "Ag", "charge": 1, "mechanism": "interstitial", "path": "the easiest that leads in all three directions"}, "method": {"name": "r²SCAN in a supercell, on paths from nudged elastic bands in the learned potential PET-MAD", "program": "The DFT code, with UPET 0.3.1 and ASE 3.30 for the paths", "known_error": "For insulators' own interstitials we have compared only four barriers with measurements, and plain r²SCAN was 0.2 to 0.4 eV too low for F in three fluorites, and 0.06 for Ag in AgBr."}, "notes": ["The barrier is the least energy, above the lowest form of one isolated interstitial, at which the hops that were found join into one network in three directions. The energy to make the interstitial, its binding to other defects, and zero-point motion are left out.", "The supercell has 64 atoms and repeats every 12.5 Å, with the crystal's lattice held. The interstitial is made by adding Ag⁺, against a uniform background charge, so no polaron goes with it.", "The potential's own values, the hops' lengths and the size corrections come from structures that the learned potential PET-MAD relaxed and DFT didn't. The potential was trained on r²SCAN, and has no notion of charge.", "Each energy has its own size correction, for the strain between the defect and its periodic copies, which the potential finds in a cell of 256 atoms.", "The ions may move in turn, so at the saddle the one that moves farthest needn't be in the bottleneck.", "The limiting hop is that of DFT's path, and needn't be the one that sets the potential's own barrier.", "Fixed settings of the search for hops, unless a run says otherwise: BFGS relaxes the defect's forms to 0.015 eV/Å or for 150 steps, whichever comes first. A band starts with 5 to 9 images between its ends, and has springs of 1 eV/Å² and the improved tangent. FIRE moves it to 0.3 eV/Å or for 25 steps, and then, with its top image climbing and looser limits for the others, to 0.04 eV/Å or for 80 steps. A band that passes a resting place is split there. A top image that hasn't settled is then moved on its own, by BFGS. A hop is given up if its ends relax to other places, if over 0.12 eV/Å is left on its top image, or if an atom jumps over 2.2 Å between images. In a larger cell BFGS relaxes each form and saddle to 0.01 eV/Å or for 110 steps, with a saddle kept from moving along its band. Any band still running 120 minutes into the search is stopped, and so is any relaxation at 180 minutes.", "Fixed settings of DFT's correction of a hop: it takes up to 10 quasi-Newton steps, which start from the potential's force constants and move no atom over 0.2 Å. They end once the next is predicted to change the energy by under 0.02 eV, or 0.06 after the last that is allowed, and that change is added. A saddle whose first forces reach 0.15 eV/Å (rms) is also tested by a step off it, if any step is left.", "The remaining notes are on the crystal's structure and ground state.", "r²SCAN puts Cu's and Ag's filled d levels too high, so such a compound's gap is typically 0.6 to 1.1 eV too narrow, and can close."], "caution": "Some of these results are doubtful; see the notes after them.", "structure": {"cell": {"a": 7.79, "b": 7.096, "c": 6.656}, "sites": [["Ag", "4b", 0.242, 0.1725, 0], ["Cd", "2a", 0, 0.3583, 0.4812], ["Ge", "2a", 0, 0.6734, 0.9847], ["S", "2a", 0, 0.3809, 0.8657], ["S", "2a", 0, 0.68, 0.319], ["S", "4b", 0.2317, 0.8308, 0.8778]], "relaxed_in": "r²SCAN", "starting_structure": "a calculated one from the Materials Project"}, "values": {"barrier_in_all_three_directions_eV": 0.34, "hops_calculated_in_DFT": [{"between": "form A and form A", "atoms_move_by_Å": [3.12, 2.69], "saddle_above_the_lowest_form_eV": 0.24}, {"between": "form A and form C", "atoms_move_by_Å": [1.68, 1.09], "saddle_above_the_lowest_form_eV": 0.27}, {"between": "form D and form C", "atoms_move_by_Å": [2.55, 1.09], "saddle_above_the_lowest_form_eV": 0.32}, {"between": "form B and form D", "atoms_move_by_Å": [3.08, 1.42], "saddle_above_the_lowest_form_eV": 0.32}, {"between": "form B and form C", "atoms_move_by_Å": [3.49, 1.91, 1.37], "saddle_above_the_lowest_form_eV": 0.34}, {"between": "form B and form B", "atoms_move_by_Å": [4.18, 1.37, 1.37], "saddle_above_the_lowest_form_eV": 0.41}, {"between": "form B and form C", "atoms_move_by_Å": [4.71, 1.37, 1.09], "saddle_above_the_lowest_form_eV": 0.44}], "energy_above_the_lowest_form_eV": {"form A": 0.0, "form B": 0.14, "form D": 0.2, "form C": 0.27}, "neighbours_of_the_ion_that_moves_farthest": {"at_the_limiting_saddle": "4 S at 2.55 to 2.85 Å and 2 Ge at 2.85 to 3.19 Å", "nearest_other_atom_there": "Ag at 2.73 Å", "nearest_S_there_had_they_not_moved": "2.47 to 2.76 Å"}, "size_correction_in_the_barrier_eV": -0.02, "by_the_learned_potential_alone": {"barrier_in_all_three_directions_eV": 0.34, "energies_along_the_limiting_hop_without_size_correction_eV": [0.15, 0.27, 0.36, 0.34, 0.31, 0.36, 0.35, 0.29, 0.21], "limiting_hop_bows_by_Å": 0.4}}, "ground_state": {"method": "r²SCAN", "program": "dft", "energy_above_hull_meV_per_atom": 0, "magnetic_order": "none"}, "notes_on_the_results": {"notes": ["As the potential relaxes it, without DFT, the interstitial can rest in several forms. Form A is at (0.00, 0.03, 0.66), with 5 S at 2.77 to 2.91 Å and 1 Cd at 2.91 Å. Form B, which is 0.12 eV higher, is a pair of Ag atoms 2.78 Å apart, in place of one on a site of Ag. Form C, which is 0.21 eV higher, is a pair of Ag atoms 2.71 Å apart, in place of one on a site of Ag. Form D, which is 0.25 eV higher, is at (0.00, 0.00, 0.23), with 3 S at 2.54 to 2.64 Å and 1 Ge at 3.02 Å.", "For the lowest interstitial, the other forms and 2 of the other saddles, DFT's energy is that of a structure which the potential relaxed and DFT didn't, since DFT's forces on it were already small.", "In the potential, and before any correction for the cell's size, the limiting hop has a resting place on the way, 0.06 eV below the saddle.", "On the potential's interstitial and saddle, r²SCAN found forces of 0.04 eV/Å (rms). Relaxing the saddle in r²SCAN moved atoms by up to 0.08 Å. That took 1 step for the saddle.", "The easiest path, which crosses the crystal in the ac plane, takes 0.24 eV, by a calculation that rests partly on structures which only the potential relaxed.", "In the supercell the potential has 0.21 eV for the saddle that limits its own easiest path, and on the same structures, with no atom moved, a second potential, PET-OMat, has 0.23 eV.", "The search follows a limited number of forms and hops, and can miss a lower path. Of 40 candidate hops, 20 were followed to a saddle, and 9 of those proved to be several hops in a row."]}, "run_times": {"this_property": ["The learned potential PET-MAD, relaxations and nudged elastic bands for an interstitial's hops (65 atoms, at least 20 paths, minima and saddles relaxed again with 257 atoms): 25 min on 16 vCPUs (AMD EPYC).", "The learned potential PET-MAD, finite-difference Hessian to precondition DFT's steps, 11 runs (65 atoms): 41 to 64 s each on 4 vCPUs (AMD EPYC), summing to 9.4 min.", "r²SCAN single point, 16 runs (65 atoms, 1 k-point, charged cell): 17 to 97 s each on 4 vCPUs, summing to 13 min.", "Together these used 8.3 vCPU-hours."]}}